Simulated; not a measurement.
{"property": "XPS core-level shifts at a defect", "host": "4H-SiC", "formula": "SiC", "space_group": "P6_3mc", "defect": "Be on a site of Si next to Sc on a site of Si", "symbol": "Be_Si–Sc_Si(-1)", "charge": -1, "series": ["Core-level shifts of Be in 4H-SiC", "Core-level shifts of Sc in 4H-SiC", "Core-level shifts of the host's atoms around a guest on a site of Si next to Sc on a site of Si in 4H-SiC"], "method": "Every value is calculated by DFT, and not measured, in the plane-wave PAW program VASP 6.6.1. The cell has 160 sites, on a lattice from r²SCAN in our DFT code, with one mean-value k-point, a cutoff of 410 eV and the PAW files Be_GW, C, Sc_sv and Si_GW. The start is the lowest state of this charge in an earlier search of many sites, shapes and spins, in r²SCAN and HSE06. Its relaxation is in the meta-GGA r²SCAN, as a closed shell. That state's bonds, charges and core levels are used to choose at most three atoms, within 5.5 Å of the defect. On that structure, r²SCAN, the screened hybrid HSE06 and the GGA PBEsol give each one's binding energy as the difference of two total energies (ΔSCF), without and with a whole core hole. Its electron leaves the cell, the valence electrons relax, and the atoms and the other core electrons are held. The hole has no spin, and there is no spin–orbit coupling. Such an energy holds a constant of the PAW file, so only its shift is given, from a reference in the same supercell. Our own code aligns each cell with the perfect one by its far atoms' core levels, and takes out the potential of a charged defect's images, as Kumagai and Oba's point charges (Phys. Rev. B 89, 195205) in the crystal's calculated static permittivity. Bader charges are from critic2, with the smooth valence density summed in the whole density's basins, so they can differ from all-electron ones. The warm-ups start from neutral atoms' density, which in a charged cell draws a harmless warning from VASP's mixer (BRMIX).", "definitions": "A positive shift is to a higher binding energy. It's that between two peaks of one sample, with one Fermi level, in the limit of few defects. A defect that moves the Fermi level also moves all the peaks together, which isn't counted. A charged defect's own potential is counted, with no screening by free carriers or by a nearby defect of the other sign. The initial-state part is from the Kohn–Sham core level in the ground state, and the screening part is the rest, which is negative where the electrons screen the hole better than at the reference. The final state is the one that an SCF with a closed shell reached, and there are no satellites, widths or intensities. Few atoms lie beside a dilute defect, so a shift doesn't show that its peak could be seen. A small v is a vacancy.", "lab_check": "This method missed its lab check, whose mark was a mean miss of 25%. On 36 shifts of a host's atom with one or two known bonds changed, r²SCAN's mean miss was 0.63 eV, or 56% of the measured shifts' mean size (59% in HSE06 and 52% in PBEsol). Of the 34 that were measured at 0.3 eV or more, it gave 33 the right sign and 1 almost no shift, but it gave the smaller shift of Si–H in silicon the wrong sign. All are lines of O, C, Si, Ge or As, so no metal's line was checked, and none was measured at a lone defect in a bulk crystal. They are of the same bond at a surface, at an interface or in a film, where its strain, screening and charge differ. Our shift was too large in 13 of the 14 where our defect was charged (mostly O–H), and too small in 15 of the 22 where it was neutral. On 6 shifts between two forms of a guest, mostly in heavily doped or implanted samples, r²SCAN's mean miss was 2.55 eV (89%), with every sign right. Most of that miss is from two shifts in SiO₂ between forms of opposite charge, which it made about 2.5 times too large.", "known_error": "In our tests in r²SCAN, a cell about twice as large moved 35 shifts at 16 charged defects by a mean 0.02 eV (1.5% of their mean size) and at most 0.08, and 12 shifts at 6 neutral ones by a mean 0.04 eV (6%) and at most 0.15, at a deep defect in silicon. A cutoff of 600 eV with harder PAW files for the light elements moved 20 shifts by a mean 0.01 eV (0.7%). Like atoms' core levels in the perfect cells differ by up to 0.04 eV, and mostly by under 0.01, so a shift of under 0.1 eV means little. Searching 61 defects again, with three times the random moves, found a lower state at 7 of their 183 stable charges (4%).", "notes": ["In r²SCAN an atom of Be_Si–Sc_Si(-1) moved 0.34 Å from the start, which was HSE06's shape, so the two functionals may differ on its structure.", "For Be 1s, r²SCAN's initial-state shifts are rough, and so are its screening parts. The whole shifts aren't affected."], "lines": [{"line": "Be 1s", "atom": "Be1", "which": "the defect's own Be", "neighbours_in_r²SCAN": "4 C at 1.77 to 2.08 Å", "Bader_charge_in_r²SCAN_e": 1.63, "against": "the line of Be_Si(-2) in the same crystal", "shift_eV": {"r²SCAN": 0.73, "HSE06": 0.81, "PBEsol": 0.66}, "agreement_between_methods": "The three methods agree on the sign. They span 0.15 eV, or 20% of their mean size.", "alignment_and_images_included_in_r²SCAN_eV": 0.34, "reference_sites_in_r²SCAN": [{"neighbours": "4 C at 1.90 to 1.91 Å", "Bader_charge_e": 1.64}]}, {"line": "Sc 2p", "atom": "Sc2", "which": "the defect's own Sc", "neighbours_in_r²SCAN": "5 C at 2.10 to 2.91 Å", "Bader_charge_in_r²SCAN_e": 1.72, "against": "the line of Sc_Si(-1) in the same crystal", "shift_eV": {"r²SCAN": 0.76, "HSE06": 0.8, "PBEsol": 0.69}, "agreement_between_methods": "The three methods agree on the sign. They span 0.11 eV, or 15% of their mean size.", "parts_in_r²SCAN_eV": {"initial_state": 0.94, "screening": -0.18}, "alignment_and_images_included_in_r²SCAN_eV": -0.07, "reference_sites_in_r²SCAN": [{"neighbours": "4 C at 2.11 to 2.14 Å", "Bader_charge_e": 1.7}]}, {"line": "C 1s", "atom": "C3", "which": "the C whose bonds the defect changes most, or one of several such, which is on or near a site of its own, 1.8 Å from the nearest part of the defect", "neighbours_in_r²SCAN": "1 Be at 1.77 Å, 2 Si at 1.87 to 1.88 Å and 1 Sc at 2.21 Å", "Bader_charge_in_r²SCAN_e": -2.17, "against": "the line of C on the same kind of site in the perfect crystal", "note": "With the hole the far atoms feel only part of the charge that they do of a hole in the perfect crystal (52% in r²SCAN and 50% in PBEsol). So some charge may have fallen towards that hole, or another final state may lie close by, and this shift is less sure.", "shift_eV": {"r²SCAN": -0.73, "HSE06": -0.46, "PBEsol": -0.71}, "shift_from_the_mean_line_of_all_its_sites_eV": {"r²SCAN": -0.76, "HSE06": -0.49, "PBEsol": -0.74}, "agreement_between_methods": "The three methods agree on the sign. They span 0.27 eV, or 43% of their mean size.", "parts_in_r²SCAN_eV": {"initial_state": 0.35, "screening": -1.08}, "alignment_and_images_included_in_r²SCAN_eV": -0.41, "reference_sites_in_r²SCAN": [{"is_this_atom's": true, "share": 0.5, "neighbours": "4 Si at 1.88 to 1.90 Å", "Bader_charge_e": -2.73, "shift_from_the_mean_eV": -0.03}, {"share": 0.5, "neighbours": "4 Si at 1.89 Å", "Bader_charge_e": -2.73, "shift_from_the_mean_eV": 0.03}]}], "structure_in_r²SCAN": {"shape": "One Be lies on a 4-fold site of Si, with 4 C at 1.77 to 2.08 Å. One Sc lies on a 4-fold site of Si, with 5 C at 2.10 to 2.91 Å. Those two atoms are 2.86 Å apart. The site of Si that holds Be is of kind 1 of 2, which has 4 C at 1.88 to 1.89 Å in the perfect crystal. The site of Si that holds Sc is of kind 1 of 2, which has 4 C at 1.88 to 1.89 Å in the perfect crystal.", "largest_force_eV_per_Å": 0.03, "triplet_above_the_closed_shell_at_this_structure_and_k_point_eV": 0.78, "nearest_and_most_shifted_atoms": {"columns": "atom, x, y and z (Å from the defect's middle), Bader charge (e), and initial-state shift (eV; Be 1s, C 1s, Sc 2p and Si 2p) from its own site in the perfect crystal, or for one of the defect's own atoms from its reference", "rows": ["Be1 0.800 -1.174 0.141 +1.63 +0.65", "Sc2 -0.800 1.175 -0.141 +1.72 +0.94", "C3 -0.737 -0.958 -0.711 -2.17 +0.35", "C4 0.689 -1.288 1.942 -2.77 -1.18", "C5 2.243 -0.381 -0.619 -2.76 -1.07", "C6 0.573 -3.073 -0.679 -2.24 +0.73", "C7 0.853 2.362 -0.666 -2.60 -1.16", "C8 -0.860 1.360 2.011 -2.62 -1.15", "C9 -2.546 2.353 -0.660 -2.62 -1.01", "Si10 0.675 0.465 2.546 +2.73 -0.69", "C11 -0.861 1.324 -3.050 -2.68 +0.28", "Si12 2.256 1.367 0.005 +2.75 -0.65", "Si13 3.732 -1.264 0.009 +2.74 -0.53", "Si14 2.193 -2.155 2.539 +2.73 -0.57", "Si15 -0.844 -0.546 -2.546 +2.69 -0.24", "Si16 0.722 2.269 -2.498 +2.73 -0.41"]}, "references": {"Be_Si(-2)": "One Be lies on a 4-fold site of Si, with 4 C at 1.90 to 1.91 Å. The site of Si that holds Be is of kind 2 of 2, which has 4 C at 1.89 to 1.90 Å in the perfect crystal.", "Sc_Si(-1)": "One Sc lies on a 4-fold site of Si, with 4 C at 2.11 to 2.14 Å. The site of Si that holds Sc is of kind 1 of 2, which has 4 C at 1.88 to 1.89 Å in the perfect crystal."}, "primitive_cell_Å": ["3.0779 0.0000 0.0000", "-1.5390 2.6655 0.0000", "0.0000 0.0000 10.0772"], "supercell_matrix": [[0, 4, 0], [2, -1, -1], [-5, -2, 0]], "nearest_image_Å": 12.3}, "run_times": ["r²SCAN relaxation in VASP, with core levels and a triplet's single point, 3 runs (160 atoms): 433 to 2,279 s each on 16 vCPUs (AMD EPYC).", "r²SCAN relaxation of the perfect cell in VASP, with core levels and Bader charges (160 atoms): 369 s on 16 vCPUs (AMD EPYC).", "r²SCAN single point in VASP, and its Bader charges in critic2, 4 runs (160 atoms): 151 to 228 s each on 16 vCPUs (AMD EPYC, Intel Xeon).", "r²SCAN single points without a core hole and with each, in VASP, from a semilocal warm-up, 4 runs (160 atoms): 388 to 1,034 s each on 16 vCPUs (AMD EPYC).", "HSE06 single point without a core hole, in VASP, from a semilocal warm-up, 4 runs (160 atoms): 411 to 651 s each on 16 vCPUs (AMD EPYC).", "HSE06 single point with a core hole, in VASP, from a semilocal warm-up, 7 runs (160 atoms): 361 to 755 s each on 16 vCPUs (AMD EPYC, Intel Xeon).", "PBEsol single points without a core hole and with each, in VASP, from a semilocal warm-up, 4 runs (160 atoms): 249 to 460 s each on 16 vCPUs (AMD EPYC, Intel Xeon).", "PBEsol single point without a core hole, in VASP, from a semilocal warm-up (160 atoms): 72 s on 16 vCPUs (AMD EPYC)."]}